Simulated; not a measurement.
{"formula": "LiSiON", "space_group": "Pca2_1", "property": "band gap under pressure", "method": {"name": "r²SCAN, from cells of slightly less and more volume with the shape and atoms relaxed, at 0 K", "program": "dft", "known_error": "In our tests of r²SCAN on nine mostly stiff crystals without moments, the gap's dE/d ln V was on average 1.0 eV from the measured one and its dE/dP 7 meV per GPa, though a soft crystal's error per GPa can be many times that."}, "notes": ["The remaining notes are on the crystal's structure and ground state.", "The gap in r²SCAN is typically 20 to 30% too narrow, by our tests."], "values": {"gap_slope_with_pressure_meV_per_GPa": 73.1, "gap_slope_with_log_volume_eV": -8.06, "least_direct_gap_slope_with_log_volume_eV": -9.16, "hydrostatic_bulk_modulus_GPa": 110}, "structure": {"cell": {"a": 5.186, "b": 6.348, "c": 4.747}, "sites": [["Li", "4a", 0.0979, 0.1132, 0], ["Si", "4a", 0.0809, 0.6207, 0.0132], ["O", "4a", 0.0397, 0.1555, 0.5942], ["N", "4a", 0.1088, 0.5855, 0.6493]], "relaxed_in": "r²SCAN", "starting_structure": "a calculated one from the Materials Project"}, "ground_state": {"method": "r²SCAN", "program": "dft", "energy_above_hull_meV_per_atom": 0, "band_gap_eV": 6.16, "magnetic_order": "none"}, "notes_on_the_results": {"notes": ["With 2% less and more volume (steps of 0.02 in ln V), and the shape and atoms relaxed, the pressure changes by +2.30 and −2.10 GPa, which is a bulk modulus of 110 GPa. Each 1% of volume changes a by 0.28%, b by 0.47% and c by 0.25%.", "The r²SCAN gap changes by +161 meV when squeezed and by −162 meV when stretched, so dE/d ln V is −8.06 eV and dE/dP is 73.1 meV per GPa.", "The least direct gap changes by +181 meV when squeezed and by −185 meV when stretched, so its dE/d ln V is −9.16 eV and its dE/dP is 83.1 meV per GPa."]}, "run_times": {"this_property": ["r²SCAN relaxation in a fixed cell, 6 runs (16 atoms, 240 k-points): from 9 s (2 steps) to 14 s (5 steps) on 16 vCPUs (AMD EPYC), summing to 71 s.", "r²SCAN single point with band energies, 3 runs (16 atoms, 72 k-points): from 14 s (bands at 55 k-points) to 15 s (bands at 58 k-points) on 4 vCPUs (AMD EPYC), summing to 43 s.", "Together these used 22 vCPU-minutes."]}}